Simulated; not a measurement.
{"formula": "ScCo2Zn4", "space_group": "I4/mmm", "property": "plasma frequency and Fermi velocity", "method": {"name": "r²SCAN", "program": "The DFT code and BoltzTraP2 26.3.1", "known_error": "In our tests on 28 metals, its plasma frequencies missed the measured ones by 13% in the median and were mostly too high, most of all in the magnets Fe and FeSn, at 1.7 and 2.6 times the measured."}, "notes": ["BoltzTraP2 interpolated the bands from 249 irreducible k-points. The sums over the Fermi surface are at 300 K, without spin–orbit coupling, averaged over magnetic domains. The plasma frequency is Drude's, unscreened. All electrons are taken to have one mean free path λ, which isn't calculated. Correlations that make electrons heavier are left out.", "These are the figures of the magnetic order that is given, and can change much with that order.", "The remaining notes are on the crystal's structure and ground state.", "r²SCAN puts the magnetic metals Cr, Fe and Co too low in energy beside many of their compounds, so one that has been made can seem unstable, most of all where that element is among its competing phases.", "r²SCAN can give a metal moments that are too large, or that the real one lacks, and can choose the wrong order."], "structure": {"cell": {"a": 6.331, "c": 4.826}, "sites": [["Sc", "2a", 0, 0, 0], ["Co", "4d", 0, 0.5, 0.25], ["Zn", "8h", 0.3049, 0.3049, 0]], "relaxed_in": "r²SCAN", "starting_structure": "a calculated one from the Alexandria database"}, "values": {"plasma_frequency_eV": 2.38, "rms_fermi_velocity_1e5_m_per_s": 2.61, "resistivity_times_mean_free_path_1e-16_ohm_m2": 25.0, "lowest_plasma_frequency_eV": 1.78, "highest_plasma_frequency_eV": 2.62, "resistivity_times_mean_free_path_along_best_axis_1e-16_ohm_m2": 21.2, "resistivity_times_mean_free_path_along_worst_axis_1e-16_ohm_m2": 38.7}, "ground_state": {"method": "r²SCAN", "program": "dft", "energy_above_hull_meV_per_atom": 20, "magnetic_order": "antiferromagnetic"}, "notes_on_the_results": {"notes": ["The plasma frequency is 2.62 eV in the ab plane and 1.78 along c, with a root mean square of 2.38. On their own k-mesh, these sums have 0.44 states per eV and atom at the Fermi level.", "The resistivity times λ is 21.2 × 10⁻¹⁶ Ω m² in the ab plane and 38.7 along c, with a harmonic mean of 25.0."]}, "run_times": {"this_property": ["r²SCAN single point with band energies, 5 runs (28 atoms, 320 k-points, spin-polarised): from 61 s (bands at 42 k-points) to 3.5 min (bands at 320 k-points) on 16 vCPUs (AMD EPYC), summing to 12 min.", "BoltzTraP2, band interpolation and Boltzmann transport, 3 runs (28 atoms, 18 bands): from 3 s (42 irreducible k-points) to 4 s (249 irreducible k-points) on 4 vCPUs (AMD EPYC), summing to 10 s.", "Together these used 3.3 vCPU-hours."]}}